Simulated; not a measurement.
{"formula": "CoS2O6F2", "space_group": "P-3", "property": "Bader charges", "method": {"name": "r²SCAN+U+rVV10 (U = 2.3 eV on Co), with Bader's analysis of the density", "program": "our DFT code", "known_error": "In our tests on over 100 crystals, our DFT code's and VASP's mean charges of an element differed by 0.01 e in the median, and by about 0.3 e at most, in perchlorates, where our DFT code's match a calculation with all the electrons."}, "notes": ["A Bader charge is not an oxidation state: in a salt it's usually smaller, and in an alloy it also counts how the atoms share the space.", "Our own script averages the atoms' charges, and gives any maximum of the density on a bond between two like atoms of a non-metal or metalloid to those atoms.", "The remaining notes are on the crystal's structure and ground state.", "In our tests on oxides, the gap in r²SCAN with a U missed measured ones by 0.5 eV on average, and was about as often too wide as too narrow.", "r²SCAN+U+rVV10 can choose the wrong magnetic order, or give one to a crystal that really has none."], "caution": "The crystal's structure or ground state is in some doubt; see the notes after the results.", "structure": {"cell": {"a": 4.958, "c": 6.661}, "sites": [["Co", "1a", 0, 0, 0], ["S", "2d", "1/3", "2/3", 0.2318], ["O", "6g", 0.0652, 0.3692, 0.1812], ["F", "2d", "1/3", "2/3", 0.4655]], "relaxed_in": "r²SCAN+U+rVV10 (U = 2.3 eV on Co)", "starting_structure": "a guess, made by putting other elements into another crystal's structure, and relaxing or resizing it with learned potentials"}, "values": {"mean_charges_e": {"Co": 1.55, "S": 4.11, "O": -1.39, "F": -0.72}, "mean_basin_volumes_Å3": {"Co": 9.0, "S": 3.6, "O": 15.1, "F": 14.7}}, "ground_state": {"method": "r²SCAN+U+rVV10", "program": "our DFT code", "energy_above_hull_meV_per_atom": 0, "magnetic_order": "ferromagnetic", "kind_of_order_is_decided_in_this_method": false}, "notes_on_the_results": {"notes": ["The basins leave out 4% of the cell, where the density is under 0.001 electrons per bohr³.", "The remaining notes are on the crystal's structure and ground state.", "The magnetic order is undecided, since the lowest states are too close to rank with confidence."]}, "run_times": {"this_property": ["Our DFT code, r²SCAN+U+rVV10 single point with Bader charges (11 atoms, 288 k-points, spin-polarised): 26 s on 16 vCPUs (AMD EPYC)."]}}